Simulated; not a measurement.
{"reaction": "Ta(NMe2)5 + H2S → Ta(NMe2)4(SH) + HNMe2", "what": "Exchange of NMe2 in pentakis(dimethylamido)tantalum (PDMAT) with H2S, in the gas", "ligands": {"NMe2": "dimethylamido", "SH": "sulfanyl"}, "about": "Each species is calculated as one uncharged molecule in vacuum, in its lowest form found, whatever its form in a real solid, liquid or vapour. Molecules are chosen to fill series, and some have never been made.", "series": ["Exchange of X in TaX5 with H2S, in the gas", "Exchange of NMe2 in Ta(NMe2)5 with a co-reactant, in the gas"], "method": {"program": "The DFT code, in Gaussian basis sets, with all electrons and scalar relativity (X2C).", "structures": "Shapes, conformers and spins were searched with the learned potential OrbMol-v2. The lowest few of each spin were then relaxed in PBE0-D3(BJ), which also gave the harmonic vibrations. That used x2c-TZVPPall on C and H, and the energies' basis on other atoms.", "energies": "Single points on those structures, each with a search for lower electronic states, in x2c-TZVPPall (quadruple zeta from K on) with added diffuse functions, and with no counterpoise correction. Open shells are unrestricted, and so is a singlet where that lowers it. Each species has the spin that is lowest in ωB97M-V, which is the main method. ωB97M(2) is a double hybrid.", "thermal_terms": "An ideal gas at 1 bar, of rigid rotors with PBE0-D3(BJ)'s unscaled harmonic vibrations. The entropy of modes under about 100 cm⁻¹ is damped by Grimme's formula. Only one conformer counts, so entropies and free energies of floppy molecules are rough. All the methods share these terms, and the spin–orbit shift.", "charges_and_bond_orders": "Intrinsic charges and spin populations come from the DFT code's own form of intrinsic atomic orbitals, and bond orders are Wiberg–Mayer indices in similar orbitals.", "spin_orbit_coupling": "Its shift is that of self-consistent two-component PBE0, in a triple-zeta basis with spin–orbit core potentials on heavy atoms. A light degenerate radical has its first-order lowering instead, and a free F, Cl or Br atom has its hydride's shift plus that lowering (an atom's from the DFT code's built-in PBE atom)."}, "check_against_measurements": "This reaction counts as unchecked, as the check had too few cases like it. On 30 measured exchange enthalpies (nearly all the mean, per ligand, of replacing all of a centre's halides, methyls or hydrides with HF or water), ωB97M-V is off by a mean of 5 kJ/mol (11%), and passes the marks that were set beforehand.", "check_of_the_search": "Of 139 random reactions that were searched again, with 2.5 times the effort and other random starts, 0 of 263 species and 2 of 32 saddles came out over 4 kJ/mol lower. The largest fall in a barrier was 41 kJ/mol (13%). The reaction enthalpies moved by a mean of 0.1 kJ/mol (0.04%). That leaves out 1 whose repeat hadn't ended.", "products_less_reactants": {"enthalpy_at_298_K_kJ_per_mol": {"ωB97M-V": -39.1, "PBE0-D3(BJ)": -48.1, "r²SCAN-D4": -43.4, "ωB97M(2)": -41.9}, "agreement": "The 4 values agree on its sign. They span 9 kJ/mol, or 23% of ωB97M-V's.", "its_parts_kJ_per_mol": {"ωB97M-V electronic energy": -50.9, "spin–orbit shift": 0.0, "PBE0-D3(BJ) zero-point energy": 13.8, "heating to 298 K": -1.9}, "PBE0-D3(BJ)_entropy_at_298_K_J_per_mol_K": 32, "ωB97M-V_Gibbs_energy_at_1_bar_kJ_per_mol": {"298 K": -49, "500 K": -55, "700 K": -60}, "D3(BJ)_dispersion's_part_of_PBE0's_value_kJ_per_mol": 10.6}, "barrier": {"path": "One step, in the reactant's spin, in which one molecule of the co-reactant binds to the centre, and passes a hydrogen to the leaving ligand's donor atom. No other mechanism was searched, and one may be faster. Any complex of the two reactants isn't calculated here. Where a Lewis acid meets a base such as NH3 or H2O, the barrier from their complex can be higher by 100 kJ/mol or more.", "search": "It's the lowest found in 48 tries with the learned potential OrbMol-v2, refined in PBE0-D3(BJ). It was followed downhill to both sides in PBE0-D3(BJ) too.", "check_against_measurements": "This kind of step is unchecked, as the check had no such case. A check on 9 measured activation energies (of β-hydride elimination from alkyls of B, Al and Ga, and of the decay of SiH4, Si2H6 and GeH4) missed its marks, as only 5 gave a saddle in PBE0. With ωB97M-V added for such saddles, 9 of the same cases give one, and ωB97M-V is off by a mean of 10 kJ/mol (6.3%), and most on Si2H6, whose saddle lies under its products. Its changes between like molecules are 83% off, and too few are clear for a verdict.", "from_the_separate_reactants_to_the_saddle_without_tunnelling": {"enthalpy_at_298_K_kJ_per_mol": {"ωB97M-V": 13.0, "PBE0-D3(BJ)": 4.5, "r²SCAN-D4": 1.1, "ωB97M(2)": 10.4}, "agreement": "The 4 values leave its sign open, as at least one is within 4 kJ/mol of zero. They span 12 kJ/mol, or 92% of ωB97M-V's.", "its_parts_kJ_per_mol": {"ωB97M-V electronic energy": 12.1, "spin–orbit shift": 0.2, "PBE0-D3(BJ) zero-point energy": 6.0, "heating to 298 K": -5.2}, "PBE0-D3(BJ)_entropy_at_298_K_J_per_mol_K": -171, "ωB97M-V_Gibbs_energy_at_1_bar_kJ_per_mol": {"298 K": 64, "500 K": 98, "700 K": 132}, "D3(BJ)_dispersion's_part_of_PBE0's_value_kJ_per_mol": -25.7}, "saddle_in_PBE0-D3(BJ)": {"imaginary_wavenumber_cm⁻¹": 507, "breaking": [{"bond": "S–H", "length_Å": 1.5, "order": 0.65}, {"bond": "Ta–N", "length_Å": 2.157, "order": 0.58}], "forming": [{"bond": "N–H", "length_Å": 1.519, "order": 0.26}, {"bond": "Ta–S", "length_Å": 3.227, "order": 0.14}], "moving_hydrogen's_intrinsic_charge_e": 0.16, "centre's_intrinsic_charge_e": 1.55, "atoms_Å": "Ta 0.000 0.000 0.000; C 1.194 2.668 1.017; N 0.401 1.974 0.030; C -0.189 2.935 -0.874; H 1.956 3.297 0.536; H 1.687 1.968 1.686; H 0.568 3.326 1.635; H -0.869 2.457 -1.576; H -0.754 3.707 -0.332; H 0.589 3.453 -1.451; C -1.982 -2.099 1.411; N -0.605 -1.741 1.121; C 0.195 -2.951 1.160; H -2.600 -1.210 1.517; H -2.043 -2.665 2.350; H -2.414 -2.726 0.622; H -0.188 -3.693 0.446; H 0.167 -3.418 2.154; H 1.232 -2.747 0.906; C 2.948 0.133 0.001; N 1.840 -0.372 0.791; C 2.334 -0.823 2.065; H 3.478 0.941 0.521; H 3.678 -0.664 -0.195; H 2.610 0.525 -0.958; H 1.545 -1.247 2.681; H 3.113 -1.589 1.942; H 2.789 0.003 2.630; C 1.189 -1.733 -2.153; N 0.300 -0.634 -1.842; C -0.226 -0.035 -3.046; H 2.014 -1.403 -2.797; H 0.651 -2.527 -2.687; H 1.615 -2.160 -1.248; H -0.950 0.742 -2.811; H -0.726 -0.789 -3.668; H 0.576 0.411 -3.649; C -2.704 1.491 0.378; N -1.954 0.454 -0.286; C -2.847 -0.373 -1.068; H -2.044 2.133 0.958; H -3.254 2.107 -0.347; H -3.453 1.066 1.064; H -3.668 -0.779 -0.463; H -3.307 0.215 -1.875; H -2.314 -1.210 -1.519; S -0.529 0.442 3.153; H -0.468 -0.787 2.295; H -1.867 0.495 3.094"}}, "rates": {"method": "Transition-state theory for this one path, with no tunnelling or recrossing, for a free precursor molecule in 100 Pa of the co-reactant. It's capped where the step or its reverse would outrun the collisions of hard spheres 5 Å across. Where the two bind by over about 90 kJ/mol, most of the precursor can be held as their complex, and reacts more slowly than this. It's the forward rate alone, in the high-pressure limit, so a small molecule at a reactor's pressure can be far slower, and a surface far faster. The rates aren't checked against measurements, and an error of 10 kJ/mol changes one 8-fold at 300 °C. The methods share their entropies, whose error can be tenfold too, and isn't in the spread.", "200 °C": {"log10_of_the_rate_per_s": {"ωB97M-V": -0.4, "PBE0-D3(BJ)": 0.6, "r²SCAN-D4": 1.0, "ωB97M(2)": -0.1}, "spread_across_methods_in_powers_of_ten": 1.3, "in_ωB97M-V": {"set_by": "the saddle", "ΔH_kJ_per_mol": 13, "log10_of_the_prefactor_of_exp(−ΔH/RT)_per_s": 1.1}}, "300 °C": {"log10_of_the_rate_per_s": {"ωB97M-V": 0.0, "PBE0-D3(BJ)": 0.8, "r²SCAN-D4": 1.1, "ωB97M(2)": 0.2}, "spread_across_methods_in_powers_of_ten": 1.1, "in_ωB97M-V": {"set_by": "the saddle", "ΔH_kJ_per_mol": 14, "log10_of_the_prefactor_of_exp(−ΔH/RT)_per_s": 1.3}}, "400 °C": {"log10_of_the_rate_per_s": {"ωB97M-V": 0.3, "PBE0-D3(BJ)": 0.9, "r²SCAN-D4": 1.2, "ωB97M(2)": 0.5}, "spread_across_methods_in_powers_of_ten": 0.9, "in_ωB97M-V": {"set_by": "the saddle", "ΔH_kJ_per_mol": 15, "log10_of_the_prefactor_of_exp(−ΔH/RT)_per_s": 1.4}}}, "species": [{"species": "Ta(NMe2)5", "name": "pentakis(dimethylamido)tantalum (PDMAT)", "formula": "C10H30N5Ta", "spin": "singlet", "starts_relaxed": {"by the learned potential": 40, "by DFT, until clearly higher": 1}, "in_PBE0-D3(BJ)": {"bonds_to_the_centre": [{"ligand": "NMe2", "count": 2, "distances_Å": {"Ta–N": 2.023}, "bond_order": 0.9, "relaxed_force_constant_N_per_m": 278, "ligand's_intrinsic_charge_e": -0.32}, {"ligand": "NMe2", "count": 2, "distances_Å": {"Ta–N": 2.039}, "bond_order": 0.9, "relaxed_force_constant_N_per_m": 269, "ligand's_intrinsic_charge_e": -0.32}, {"ligand": "NMe2", "count": 1, "distances_Å": {"Ta–N": 1.98}, "bond_order": 1.0, "relaxed_force_constant_N_per_m": 355, "ligand's_intrinsic_charge_e": -0.27}], "angles_degrees": {"N–Ta–N": [86, 87, 102, 109, 142, 157]}, "centre's_charge_e": {"intrinsic": 1.53, "Bader": 2.69}, "dipole_moment_D": 0.72, "highest_filled_level_eV": -5.47, "orbital_gap_eV": 5.19, "zero_point_energy_kJ_per_mol": 1076.7, "entropy_at_298_K_J_per_mol_K": 671, "strongest_harmonic_infrared_bands_[cm⁻¹,km/mol]": [[989, 526], [999, 182], [2959, 328], [2969, 649], [2991, 366]], "atoms_Å": "Ta 0.000 0.000 0.000; C 0.875 2.609 1.448; N 0.380 1.970 0.260; C 0.035 2.936 -0.751; H 1.724 3.271 1.224; H 1.204 1.869 2.178; H 0.106 3.235 1.929; H -0.372 2.451 -1.640; H -0.714 3.664 -0.403; H 0.921 3.510 -1.059; C -1.604 -1.699 2.048; N -0.638 -1.646 0.986; C -0.035 -2.935 0.759; H -2.110 -0.739 2.160; H -1.140 -1.949 3.015; H -2.368 -2.468 1.859; H -0.792 -3.669 0.448; H 0.452 -3.338 1.660; H 0.721 -2.885 -0.025; C 2.962 0.353 0.398; N 1.797 -0.344 0.899; C 2.120 -1.002 2.137; H 3.342 1.089 1.121; H 3.780 -0.353 0.197; H 2.738 0.882 -0.529; H 1.238 -1.472 2.567; H 2.893 -1.773 1.998; H 2.519 -0.290 2.875; C 1.514 -1.297 -2.296; N 0.389 -0.490 -1.879; C -0.408 -0.083 -3.015; H 2.148 -0.749 -3.006; H 1.178 -2.214 -2.797; H 2.129 -1.579 -1.442; H -1.269 0.503 -2.697; H -0.776 -0.955 -3.572; H 0.184 0.525 -3.713; C -2.659 1.672 0.442; N -1.961 0.546 -0.118; C -2.913 -0.414 -0.632; H -1.963 2.372 0.898; H -3.243 2.209 -0.320; H -3.375 1.353 1.216; H -3.607 -0.761 0.146; H -3.522 0.033 -1.431; H -2.410 -1.290 -1.043"}}, {"species": "H2S", "name": "hydrogen sulfide", "formula": "H2S", "smiles": "S", "spin": "singlet"}, {"species": "Ta(NMe2)4(SH)", "name": "tetrakis(dimethylamido)(sulfanyl)tantalum", "formula": "C8H25N4STa", "spin": "singlet", "starts_relaxed": {"by the learned potential": 40, "by DFT, until clearly higher": 3}, "in_PBE0-D3(BJ)": {"bonds_to_the_centre": [{"ligand": "NMe2", "count": 2, "distances_Å": {"Ta–N": 2.031}, "bond_order": 0.91, "relaxed_force_constant_N_per_m": 281, "ligand's_intrinsic_charge_e": -0.3}, {"ligand": "NMe2", "count": 2, "distances_Å": {"Ta–N": 1.981}, "bond_order": 0.99, "relaxed_force_constant_N_per_m": 313, "ligand's_intrinsic_charge_e": -0.25}, {"ligand": "SH", "count": 1, "distances_Å": {"Ta–S": 2.45}, "bond_order": 0.86, "relaxed_force_constant_N_per_m": 166, "ligand's_intrinsic_charge_e": -0.37}], "angles_degrees": {"N–Ta–N": [92, 95, 116, 166], "N–Ta–S": [81, 85, 122]}, "centre's_charge_e": {"intrinsic": 1.44, "Bader": 2.6}, "dipole_moment_D": 3.35, "highest_filled_level_eV": -5.8, "orbital_gap_eV": 5.1, "zero_point_energy_kJ_per_mol": 887.3, "entropy_at_298_K_J_per_mol_K": 637, "strongest_harmonic_infrared_bands_[cm⁻¹,km/mol]": [[979, 197], [995, 324], [2971, 220], [2988, 425], [3026, 174]], "atoms_Å": "Ta 0.000 0.000 0.000; C 2.490 1.095 1.026; N 1.762 -0.161 0.997; C 2.523 -1.164 1.693; H 2.663 1.428 2.058; H 3.473 0.993 0.544; H 1.949 1.889 0.508; H 3.511 -1.301 1.232; H 2.016 -2.126 1.693; H 2.698 -0.872 2.739; C -1.940 -1.004 -2.146; N -1.796 -0.313 -0.886; C -3.033 -0.400 -0.146; H -2.764 -0.575 -2.733; H -1.025 -0.945 -2.733; H -2.174 -2.069 -1.996; H -2.958 0.125 0.805; H -3.299 -1.446 0.070; H -3.863 0.030 -0.722; C -0.483 1.544 2.572; N -0.730 1.438 1.151; C -1.590 2.501 0.686; H 0.189 0.755 2.906; H -1.418 1.459 3.139; H -0.034 2.515 2.822; H -1.819 2.383 -0.372; H -2.541 2.512 1.236; H -1.117 3.481 0.832; C 2.106 0.128 -2.190; N 0.821 0.585 -1.707; C 0.208 1.502 -2.638; H 2.573 -0.540 -1.468; H 1.997 -0.415 -3.137; H 2.781 0.974 -2.373; H -0.783 1.801 -2.298; H 0.819 2.406 -2.760; H 0.097 1.047 -3.631; S -0.144 -2.359 0.642; H -1.326 -2.668 0.089"}}, {"species": "HNMe2", "name": "dimethylamine", "formula": "C2H7N", "smiles": "CNC", "spin": "singlet"}], "run_times": ["search over shapes, conformers and spins, with the learned potential OrbMol-v2, 4 runs (3 to 46 atoms): 16 to 579 s each on 4 vCPUs (AMD EPYC).", "PBE0-D3(BJ) relaxations and vibrations, in the DFT code, 2 runs (39 to 46 atoms): 721 to 2,096 s each on 16 vCPUs (AMD EPYC).", "single points in four functionals, with PBE0's charges and bond orders, in the DFT code, 2 runs (39 to 46 atoms): 329 to 446 s each on 16 vCPUs (AMD EPYC).", "PBE0-D3(BJ) relaxations and vibrations, in the DFT code, 2 runs (3 to 10 atoms): 8 to 17 s each on 4 vCPUs (AMD EPYC).", "single points in four functionals, with PBE0's charges and bond orders, in the DFT code, 2 runs (3 to 10 atoms): 10 to 28 s each on 4 vCPUs (AMD EPYC).", "PBE0 single points without and with spin–orbit coupling, in the DFT code, 3 runs (39 to 49 atoms): 22 to 65 s each on 16 vCPUs (AMD EPYC).", "PBE0 single points without and with spin–orbit coupling, in the DFT code, 2 runs (3 to 10 atoms): 3 to 4 s each on 4 vCPUs (AMD EPYC).", "search for the saddle point, with the learned potential OrbMol-v2 (49 atoms): 3,445 s on 4 vCPUs (AMD EPYC).", "PBE0-D3(BJ) saddle search and vibrations, in the DFT code (49 atoms): 1,249 s on 32 vCPUs (AMD EPYC).", "single points in four functionals, with PBE0's charges and bond orders, in the DFT code (49 atoms): 404 s on 32 vCPUs (AMD EPYC)."]}